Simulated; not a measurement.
{"formula": "GaRuF6", "space_group": "R-3", "property": "dielectric response", "method": {"name": "r²SCAN finite displacements for the vibrations and the Born charges, by forces and Berry phases, and HSE06 perturbation theory for the electronic permittivity, at 0 K, in its magnetic order", "program": "dft", "known_error": "In our tests of this method on magnetic insulators in which HSE06 gave a value, most of them with a U, the electronic permittivity was typically 5% from the measured one (12 crystals, whose mean errors reached 10%), and the static one typically 7% (15, many measured at room temperature, whose mean errors reached 21%), but no tested crystal had a moment on a 4d or 5d metal."}, "notes": ["Perturbation theory here doesn't take r²SCAN with spin, so the electronic permittivity is HSE06's, on the same structure.", "The indices and the reflectance, at normal incidence, hold well below the gap and above the vibrations, and the polarisability is by Clausius and Mossotti's relation. A single permittivity is a mean over directions, and the single index and the reflectance follow from the mean electronic permittivity. The principal indices are listed lowest first, and the birefringence is their spread.", "Tensors have x along a and y in the plane of a and b, and a Born tensor is that of the atom at its site's listed position, with a row for each direction of the field.", "The listed frequencies are harmonic, at Γ and transverse, with each degenerate set given once. Stability away from Γ wasn't calculated.", "The remaining notes are on the crystal's structure and ground state.", "r²SCAN can choose the wrong magnetic order, or give one to a crystal that really has none."], "caution": "Some of these results are doubtful; see the notes after them.", "structure": {"cell": {"a": 4.955, "c": 13.423}, "sites": [["Ga", "3a", 0, 0, 0], ["Ru", "3b", 0, 0, 0.5], ["F", "18f", 0.0107, 0.3638, 0.7474]], "relaxed_in": "r²SCAN", "starting_structure": "a calculated one from the Alexandria database"}, "values": {"static_permittivity": 5.44, "electronic_permittivity": 2.59, "ionic_permittivity": 2.86, "refractive_index": 1.61, "principal_refractive_indices": [1.602, 1.602, 1.619], "birefringence": 0.017, "reflectance_below_the_gap": 0.054, "electronic_polarisability_Å3_per_formula_unit": 7.85, "static_permittivity_tensor": [[5.17, 0, 0], [0, 5.17, 0], [0, 0, 5.99]], "electronic_permittivity_tensor": [[2.57, 0, 0], [0, 2.57, 0], [0, 0, 2.62]], "born_charges_e": [{"site": "Ga", "mean": 3.57, "tensor": [[3.46, 0.65, 0], [-0.65, 3.46, 0], [0, 0, 3.79]]}, {"site": "Ru", "mean": 3.13, "tensor": [[3.07, -0.32, 0], [0.32, 3.07, 0], [0, 0, 3.24]]}, {"site": "F", "mean": -1.12, "tensor": [[-1.43, -0.38, 0.71], [-0.27, -0.74, 0.3], [0.7, 0.3, -1.17]]}], "infrared_active_frequencies_cm-1": [191, 231, 238, 239, 394, 400, 521, 536], "permittivity_that_each_adds": [0.34, 0.24, 0.43, 0.41, 0.0, 0.31, 0.45, 0.67], "other_optical_frequencies_cm-1": [156, 260, 282, 315, 395, 633], "highest_polar_longitudinal_frequency_cm-1": 655}, "ground_state": {"method": "r²SCAN", "program": "dft", "energy_above_hull_meV_per_atom": 30, "magnetic_order": "ferromagnetic", "kind_of_order_is_decided_in_this_method": false}, "notes_on_the_results": {"notes": ["Of the 2.86 that the ions add to the mean permittivity, 0.67 comes from the vibration at 536 cm⁻¹ (kinetic energy 86% F and 10% Ru), 0.45 from that at 521 cm⁻¹ (85% F and 10% Ru) and 0.43 from that at 238 cm⁻¹ (48% Ga and 47% F). The lowest vibration that adds 0.1 or more is at 191 cm⁻¹ (95% F), and adds 0.34. The polar vibrations' mean frequency, weighted by what each adds and taken over inverse squares, is 287 cm⁻¹.", "The lowest optical vibration's kinetic energy is 100% F, and the highest one's 100% F.", "Where the gap without exact exchange is narrow or closed, as it is here, HSE06's electronic permittivity can be far off.", "The structure's symmetry forbids piezoelectricity.", "For comparison, the crystal was relaxed again and calculated wholly in PBEsol, with a U of 3.5 eV on Ru. Its volume there is 1.1% larger. Its gap on the k-mesh is then 2.42 eV. That gives a mean electronic permittivity of 2.86 and a static one of 5.75, with the lowest vibration at 146 cm⁻¹. That relaxation, and any run in PBEsol with phonons or Berry phases, count in this record's times, but not in its values.", "The remaining notes are on the crystal's structure and ground state.", "The magnetic order is undecided, since the lowest states are too close to rank with confidence.", "Without a U, the gap in r²SCAN of a compound with moments on an open d shell can be several times too narrow.", "The ground state leaves out spin–orbit coupling, which is strong on Ru, and can change or remove the moments, and with them the order and any gap."]}, "run_times": {"this_property": ["r²SCAN finite-difference Γ-point phonons with their ground state (8 atoms, 245 k-points, spin-polarised): 40 s on 16 vCPUs (AMD EPYC).", "r²SCAN single point with Berry-phase polarisation (8 atoms, 8×8×8 k-mesh, spin-polarised): 9 s on 4 vCPUs (AMD EPYC).", "r²SCAN single point with Berry-phase polarisation, 8 runs (8 atoms, 8×8×8 k-mesh, spin-polarised): 13 to 15 s each on 16 vCPUs (AMD EPYC), summing to 1.8 min.", "HSE06 single point (8 atoms, 98 k-points, spin-polarised): 9 s on 16 vCPUs (AMD EPYC).", "HSE06 DFPT permittivity and Born charges with their ground state (8 atoms, 98 k-points, further k-points of its own for the field's response, spin-polarised): 85 s on 16 vCPUs (AMD EPYC).", "PBEsol+U single point, 5 runs (8 atoms, spin-polarised): from 3 s (4×4×4 k-mesh, light settings) to 8 s (432 k-points) on 4 vCPUs (AMD EPYC), summing to 23 s.", "PBEsol+U search for the lowest filling of the orbitals, 2 runs (8 atoms, 3×3×3 k-mesh, spin-polarised, light settings): 2 to 9 s each on 4 vCPUs (AMD EPYC).", "PBEsol+U relaxation (8 atoms, 100 k-points, spin-polarised, 6 steps): 7 s on 4 vCPUs (AMD EPYC).", "PBEsol+U single point with band energies, 2 runs (8 atoms, 432 k-points, spin-polarised): 13 s (bands at 113 k-points) and 19 s (bands at 64 k-points) on 4 vCPUs.", "PBEsol+U DFPT Γ-point phonons, permittivity and Born charges with their ground state (8 atoms, 196 k-points, further k-points of its own for the field's response, spin-polarised): 25 s on 16 vCPUs (AMD EPYC).", "Together these used 77 vCPU-minutes."]}}